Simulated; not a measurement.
{"formula": "C16H10O5", "space_group": "Pc", "property": "Bader charges", "method": {"name": "r²SCAN+rVV10, with Bader's analysis of the density", "program": "our DFT code", "known_error": "In our tests on over 100 crystals, our DFT code's and VASP's mean charges of an element differed by 0.01 e in the median, and by about 0.3 e at most, in perchlorates, where our DFT code's match a calculation with all the electrons."}, "notes": ["Sites are numbered by element in the order of the structure's list, and are given only where an element's atoms differ by 0.05 e or more.", "A Bader charge is not an oxidation state: in a salt it's usually smaller, and in an alloy it also counts how the atoms share the space.", "Our own script averages the atoms' charges, and gives any maximum of the density on a bond between two like atoms of a non-metal or metalloid to those atoms.", "The remaining notes are on the crystal's structure and ground state.", "In a crystal of molecules, the gap in r²SCAN+rVV10 was typically 35 to 45% narrower than by G₀W₀ in our tests."], "structure": {"cell": {"a": 4.232, "b": 6.433, "c": 22.244, "beta": 99.68}, "sites": [["C", "2a", 0, -0.0032, 0], ["C", "2a", 0.032, 0.4364, 0.7693], ["C", "2a", 0.0485, 0.2658, 0.9258], ["C", "2a", 0.0986, 0.0635, 0.9467], ["C", "2a", 0.1787, 0.2883, 0.8678], ["C", "2a", 0.2592, 0.0503, 0.4031], ["C", "2a", 0.3676, 0.1393, 0.1738], ["C", "2a", 0.4494, 0.3246, 0.1482], ["C", "2a", 0.5012, 0.0864, 0.2336], ["C", "2a", 0.6725, 0.4508, 0.1839], ["C", "2a", 0.7188, 0.2159, 0.2694], ["C", "2a", 0.8036, 0.3975, 0.2431], ["C", "2a", 0.7973, 0.3457, 0.0105], ["C", "2a", 0.8144, 0.3513, 0.6694], ["C", "2a", 0.846, 0.1412, 0.0315], ["C", "2a", 0.8984, 0.4112, 0.9571], ["H", "2a", 0.0418, 0.1607, 0.5168], ["H", "2a", 0.1965, 0.0339, 0.1479], ["H", "2a", 0.2805, 0.5109, 0.281], ["H", "2a", 0.3793, 0.3968, 0.8705], ["H", "2a", 0.3427, 0.3695, 0.1023], ["H", "2a", 0.4302, 0.0569, 0.7526], ["H", "2a", 0.6799, 0.4565, 0.0362], ["H", "2a", 0.8145, 0.176, 0.3162], ["H", "2a", 0.7623, 0.0933, 0.0728], ["H", "2a", 0.8571, 0.4314, 0.4404], ["O", "2a", 0.0204, 0.2869, 0.7205], ["O", "2a", 0.303, 0.0841, 0.8575], ["O", "2a", 0.3449, 0.2292, 0.4028], ["O", "2a", 0.7798, 0.2528, 0.6227], ["O", "2a", 0.9332, 0.3449, 0.8203]], "relaxed_in": "r²SCAN+rVV10", "starting_structure": "a measured one from the Crystallography Open Database"}, "values": {"mean_charges_e": {"C": 0.3, "H": 0.09, "O": -1.16}, "charges_of_unlike_sites_e": {"C1": 0.0, "C2": 0.97, "C3": -0.03, "C4": -0.03, "C5": 0.97, "C6": 1.59, "C7": -0.02, "C8": -0.02, "C9": -0.01, "C10": -0.03, "C11": 0.0, "C12": -0.04, "C13": -0.04, "C14": 1.59, "C15": -0.03, "C16": -0.01, "O1": -1.1, "O2": -1.1, "O3": -1.23, "O4": -1.23, "O5": -1.13}, "mean_basin_volumes_Å3": {"C": 9.4, "H": 6.1, "O": 16.2}}, "ground_state": {"method": "r²SCAN+rVV10", "program": "our DFT code", "energy_above_hull_meV_per_atom": 245, "magnetic_order": "none"}, "notes_on_the_results": {"notes": ["The remaining notes are on the crystal's structure and ground state.", "Its volume ends 7% smaller than in the measured structure from which it began. The calculation leaves out thermal and zero-point expansion."]}, "run_times": {"this_property": ["Our DFT code, r²SCAN+rVV10 single point with Bader charges (62 atoms, 70 k-points): 51 s on 16 vCPUs (AMD EPYC)."]}}